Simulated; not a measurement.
{"formula": "Ti2Ga3", "space_group": "P4/m", "property": "shifts of the vibrations at Γ with pressure", "method": {"name": "harmonic modes at Γ, from force constants by perturbation theory in r²SCAN, in cells with 2% less and more volume, with the shape and atoms relaxed", "program": "The DFT code, with our own scripts for the modes and their slopes", "known_error": "In our only test on a metal, Sb, the slope was nearly twice the measured one, while in 14 insulators without moments, half of 62 measured slopes, all under 10 cm⁻¹ per GPa, were met within 0.4."}, "notes": ["A Grüneisen parameter is −d ln ν/d ln V, and a slope is that times the frequency over the bulk modulus, both at zero pressure and 0 K.", "In our tests, two codes' Grüneisen parameters differed by up to 0.15 for lines above 170 cm⁻¹, and mostly by up to 0.4 for those from 90 to 150, and none under 90 was compared. For a line near 90 cm⁻¹ that pressure softens fast, they were −5.9 and −4.4.", "In our tests on 20 non-magnetic metals in r²SCAN, 1.5 times the k-points along each axis changed the highest line's Grüneisen parameter by 3% or less in 18, and by 10 and 14% in the other two.", "The k-points can move a metal's low modes far: in our tests a denser mesh raised one by half in one metal, and made a large imaginary one real in another."], "caution": "Some of these results are doubtful; see the notes after them.", "structure": {"cell": {"a": 6.238, "c": 3.979}, "sites": [["Ti", "4j", 0.1962, 0.3728, 0], ["Ga", "1a", 0, 0, 0], ["Ga", "1d", 0.5, 0.5, 0.5], ["Ga", "4k", 0.1042, 0.6826, 0.5]], "relaxed_in": "r²SCAN", "starting_structure": "a measured one from the Crystallography Open Database"}, "values": {"highest_mode_slope_cm-1_per_GPa": 3.9, "highest_mode_gruneisen_parameter": 1.62, "least_gruneisen_parameter_of_modes_from_50_cm-1": 1.2, "modes": [{"frequency_cm-1": 109, "symmetry": "Au", "allowed_in": "infrared", "gruneisen_parameter": 2.1, "slope_cm-1_per_GPa": 1.9, "kinetic_energy_and_motion": "Ga 96%"}, {"frequency_cm-1": 132, "symmetry": "Eu", "allowed_in": "infrared", "gruneisen_parameter": 1.7, "slope_cm-1_per_GPa": 1.9, "kinetic_energy_and_motion": "Ga 92%"}, {"frequency_cm-1": 135, "symmetry": "Bg", "allowed_in": "Raman", "gruneisen_parameter": 1.5, "slope_cm-1_per_GPa": 1.7, "kinetic_energy_and_motion": "Ga 92%"}, {"frequency_cm-1": 154, "symmetry": "Ag", "allowed_in": "Raman", "gruneisen_parameter": 1.8, "slope_cm-1_per_GPa": 2.3, "kinetic_energy_and_motion": "Ga 98%"}, {"frequency_cm-1": 157, "symmetry": "Eu", "allowed_in": "infrared", "gruneisen_parameter": 1.6, "slope_cm-1_per_GPa": 2.2, "kinetic_energy_and_motion": "Ga 86%"}, {"frequency_cm-1": 164, "symmetry": "Eg", "allowed_in": "Raman", "gruneisen_parameter": 1.6, "slope_cm-1_per_GPa": 2.2, "kinetic_energy_and_motion": "Ga 90%"}, {"frequency_cm-1": 165, "symmetry": "Ag", "allowed_in": "Raman", "gruneisen_parameter": 1.2, "slope_cm-1_per_GPa": 1.7, "kinetic_energy_and_motion": "Ga 77%, Ti 23%"}, {"frequency_cm-1": 167, "symmetry": "Au", "allowed_in": "infrared", "gruneisen_parameter": 2.0, "slope_cm-1_per_GPa": 2.7, "kinetic_energy_and_motion": "Ga 99%"}, {"frequency_cm-1": 178, "symmetry": "Eu", "allowed_in": "infrared", "gruneisen_parameter": 1.65, "slope_cm-1_per_GPa": 2.5, "kinetic_energy_and_motion": "Ga 83%, Ti 17%"}, {"frequency_cm-1": 180, "symmetry": "Bu", "allowed_in": "neither Raman nor infrared", "gruneisen_parameter": 1.51, "slope_cm-1_per_GPa": 2.3, "kinetic_energy_and_motion": "Ga 98%"}, {"frequency_cm-1": 188, "symmetry": "Bg", "allowed_in": "Raman", "gruneisen_parameter": 1.3, "slope_cm-1_per_GPa": 2.1, "kinetic_energy_and_motion": "Ga 57%, Ti 43%"}, {"frequency_cm-1": 216, "symmetry": "Bg", "allowed_in": "Raman", "gruneisen_parameter": 1.76, "slope_cm-1_per_GPa": 3.2, "kinetic_energy_and_motion": "Ti 56%, Ga 44%"}, {"frequency_cm-1": 227, "symmetry": "Eu", "allowed_in": "infrared", "gruneisen_parameter": 1.68, "slope_cm-1_per_GPa": 3.2, "kinetic_energy_and_motion": "Ti 59%, Ga 41%"}, {"frequency_cm-1": 260, "symmetry": "Ag", "allowed_in": "Raman", "gruneisen_parameter": 1.91, "slope_cm-1_per_GPa": 4.2, "kinetic_energy_and_motion": "Ti 97%"}, {"frequency_cm-1": 270, "symmetry": "Ag", "allowed_in": "Raman", "gruneisen_parameter": 1.7, "slope_cm-1_per_GPa": 3.9, "kinetic_energy_and_motion": "Ti 78%, Ga 22%"}, {"frequency_cm-1": 277, "symmetry": "Bg", "allowed_in": "Raman", "gruneisen_parameter": 1.86, "slope_cm-1_per_GPa": 4.3, "kinetic_energy_and_motion": "Ti 93%"}, {"frequency_cm-1": 279, "symmetry": "Bu", "allowed_in": "neither Raman nor infrared", "gruneisen_parameter": 1.41, "slope_cm-1_per_GPa": 3.3, "kinetic_energy_and_motion": "Ti 98%"}, {"frequency_cm-1": 280, "symmetry": "Eg", "allowed_in": "Raman", "gruneisen_parameter": 1.48, "slope_cm-1_per_GPa": 3.5, "kinetic_energy_and_motion": "Ti 90%"}, {"frequency_cm-1": 282, "symmetry": "Eu", "allowed_in": "infrared", "gruneisen_parameter": 1.62, "slope_cm-1_per_GPa": 3.8, "kinetic_energy_and_motion": "Ti 72%, Ga 28%"}, {"frequency_cm-1": 284, "symmetry": "Au", "allowed_in": "infrared", "gruneisen_parameter": 1.62, "slope_cm-1_per_GPa": 3.9, "kinetic_energy_and_motion": "Ti 63%, Ga 37%"}], "bulk_modulus_GPa": 119, "percent_change_of_axes_for_1_percent_of_volume": {"a": 0.34, "c": 0.32}}, "ground_state": {"method": "r²SCAN", "program": "dft", "energy_above_hull_meV_per_atom": 0, "magnetic_order": "none"}, "notes_on_the_results": {"notes": ["If it's really a metal, free electrons largely hide the infrared lines.", "A separate calculation of its harmonic spectrum, by frozen waves, found no imaginary mode at its own wavevectors.", "The remaining notes are on the crystal's structure and ground state.", "Learned potentials relaxed some other structures of this formula and put them higher, and DFT didn't calculate them, so one may still be lower."]}, "run_times": {"this_property": ["r²SCAN relaxation in a fixed cell, 5 runs (10 atoms, 576 k-points): from 5 s (1 step) to 22 s (4 steps) on 16 vCPUs, summing to 54 s.", "r²SCAN DFPT Γ-point phonons with their ground state, 3 runs (10 atoms, 576 k-points): 9.2 to 23 min each on 16 vCPUs, summing to 42 min.", "Together these used 11 vCPU-hours."]}}